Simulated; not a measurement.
{"formula": "RbTlPaBr6", "space_group": "P-31c", "property": "relaxed structure and formation energy", "method": {"name": "r²SCAN+rVV10", "program": "dft", "known_error": "On compounds of Pa to Cm in our tests, with or without rVV10, it missed over 50 measured formation enthalpies by 0.07 to 0.08 eV per atom and 147 volumes by 2.2% on average. Its competing phases and elements may have used any of our builds. Put on one zero, their energies agreed within 0.13 meV per atom in nine of ten, but about one magnetic run in fifty ended in another state."}, "notes": ["A learned potential took the relaxation's first steps, and DFT finished it. No distortion of lower symmetry was looked for, except any that an order of spins or orbitals brings, so the crystal may be unstable against one.", "The values with spin–orbit coupling rest on a further run, with no atom moved and the spins started along c. All the others leave it out. With Pa to Cm we haven't tested the coupling's effect on the formation energy against measurement, and it can differ much between functionals and between programs.", "The hull is built from a list of measured and predicted phases of these elements, in the same method. Most of those were relaxed by a learned potential and then loosely by DFT, which in a few left the potential's cell as it was.", "In our tests the cohesive energies of Th to Cm missed by up to 1 eV per atom.", "Without spin–orbit coupling, which lowers free atoms of Tl, Pb, Bi and Po, the cohesive energy is too high.", "Our list of phases has no other structure of this formula, so none was compared.", "Few compounds of Pa have been made, so a missing competing phase is likelier than usual.", "A partly filled 5f shell has several states in r²SCAN, and a calculation can end in one that is up to 0.1 eV per atom above the lowest, with another gap and another ranking of the magnetic orders.", "The moments on protactinium are the spins alone, without the orbital moment, which opposes the spin and is usually as large or larger. The real moments on protactinium, and their order, may be quite different, or they may vanish.", "Protactinium has no stable isotope, so this crystal is radioactive.", "With spin–orbit coupling a gap in r²SCAN+rVV10 is usually too narrow, so it needn't be nearer the real one than the gap without.", "r²SCAN+rVV10 can choose the wrong magnetic order, or give one to a crystal that really has none."], "caution": "Some of these results are doubtful; see the notes after them.", "structure": {"cell": {"a": 8.222, "c": 12.257}, "sites": [["Rb", "2c", "1/3", "2/3", 0.25], ["Tl", "2b", 0, 0, 0], ["Pa", "2d", "2/3", "1/3", 0.25], ["Br", "12i", 0.0557, 0.3837, 0.6195]], "relaxed_in": "r²SCAN+rVV10", "before_relaxation": {"source": "a calculated one from the Alexandria database", "space_group": "P-31c", "cell": {"a": 8.324, "c": 13.068}, "sites": [["Rb", "2c", "1/3", "2/3", 0.25], ["Tl", "2b", 0, 0, 0], ["Pa", "2d", "2/3", "1/3", 0.25], ["Br", "12i", 0.0596, 0.386, 0.6261]]}}, "values": {"formation_energy_eV_per_atom": -1.596, "energy_above_hull_meV_per_atom": 53, "cohesive_energy_eV_per_atom": 3.7, "band_gap_eV": 1.22, "gap_is_direct": true, "least_direct_gap_eV": 1.22, "density_g_per_cm3": 4.63, "volume_Å3_per_atom": 39.86, "magnetic_order": "ferromagnetic", "kind_of_order_is_decided_in_this_method": false, "net_moment_μB_per_formula_unit": 1.0, "formation_energy_with_spin_orbit_eV_per_atom": -1.573, "band_gap_with_spin_orbit_eV": 0.93, "dimensions_of_bonding": 3, "is_polar": false, "nearest_neighbours_Å": {"Pa–Br": 2.81, "Tl–Br": 3.3, "Rb–Br": 3.41}, "neighbours": {"Rb": "6 Br at 3.41 Å [RbBr₆ octahedron, angles 71 to 100°]", "Tl": "6 Br at 3.30 Å [TlBr₆ octahedron, angles 78 to 102°]", "Pa": "6 Br at 2.81 Å [PaBr₆ octahedron]", "Br": "1 Pa at 2.81 Å, 1 Tl at 3.30 Å and 1 Rb at 3.41 Å"}, "lowest_mixture_of_other_formulas": [{"formula": "Rb2PaBr6", "space_group": "P2_1/c", "share_of_atoms": 0.5, "formation_energy_eV_per_atom": -1.897, "structure_is_from": "Alexandria"}, {"formula": "Tl2PaBr6", "space_group": "P2_1/c", "share_of_atoms": 0.5, "formation_energy_eV_per_atom": -1.403, "structure_is_from": "Alexandria"}], "energy_above_that_mixture_meV_per_atom": 53}, "notes_on_the_results": {"notes": ["Another state ties with parallel spins, which are shown by convention.", "Through its 6 Br, Tl shares corners with 6 Pa. Through its 6 Br, Pa shares corners with 6 Tl. That count leaves out Rb.", "The formation energy is relative to bcc Rb, hcp Tl, tetragonal Pa and solid Br₂.", "The magnetic order is undecided, since the lowest states are too close to rank with confidence. The spins lie 7.8 Å or more apart and hardly couple, so they would be paramagnetic at all but the lowest temperatures.", "The band gap is direct, at M. Both edges of the gap belong to the majority spin. The valence bands are as high at Γ, to within 0.01 eV. The conduction bands are as low at a point near k = (0.33, 0.33, 0.44), to within 0.01 eV. r²SCAN puts the filled 5f levels of protactinium too high and the empty ones too low, so the real gap may be much wider than r²SCAN's, as it was by 1.5 to 2 eV in our tests of three dioxides. Here k is in the reciprocal axes of the conventional cell."]}, "run_times": {"relaxation_and_ground_state": ["The learned potential PET-MAD, first guess at the structure, which DFT may not use (18 atoms): 11 s on 4 vCPUs (AMD EPYC).", "r²SCAN+rVV10 single point, 4 runs (18 atoms): from 12 s (12 k-points, light settings) to 25 s (12 k-points, spin-polarised, light settings) on 4 vCPUs (Intel Xeon), summing to 79 s.", "r²SCAN+rVV10 single point, 4 runs (spin-polarised, light settings): from 10 s (18 atoms, 32 k-points) to 33 s (36 atoms, 16 k-points) on 16 vCPUs, summing to 83 s.", "r²SCAN+rVV10 relaxation, 3 runs (18 atoms, spin-polarised): from 20 s (75 k-points, 2 steps) to 26 s (18 k-points, 6 steps) on 16 vCPUs (Intel Xeon), summing to 69 s.", "r²SCAN+rVV10 single point with band energies, 3 runs (18 atoms, spin-polarised): from 22 s (75 k-points, bands at 16 k-points) to 33 s (75 k-points, bands at 33 k-points) on 16 vCPUs (Intel Xeon), summing to 79 s.", "r²SCAN+rVV10+SOC single point with band energies, 2 runs (18 atoms, 12 k-points): 41 s (bands at 9 k-points) and 56 s (with a search for the band edges over many further k-points) on 16 vCPUs (Intel Xeon).", "Together these used 93 vCPU-minutes."]}}